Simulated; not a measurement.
{"formula": "AgAl5Se8", "space_group": "P-42m", "property": "quasiparticle band gap", "method": {"name": "G₀W₀ from r²SCAN, without phonons or spin–orbit coupling, but for the values that name the coupling", "program": "dft", "known_error": "In our tests on 16 compounds of silver, whose filled d levels lie near the valence top, G₀W₀ from r²SCAN was 0.2 eV narrower than the measured gap on average."}, "notes": ["For the gap with spin–orbit coupling, each band edge is moved as the coupling moves it in r²SCAN.", "Excitons absorb light below this gap: by some tens of meV in a covalent semiconductor, by up to several tenths of an eV in an oxide, and by 1 to 4 eV where molecular ions or separate groups, such as NO₂⁻ or VO₄³⁻, hold them.", "The DFT code gives the quasiparticle levels, and our own scripts extrapolate them in plane waves and k-points and interpolate them onto a denser mesh of k-points."], "values": {"band_gap_eV": 2.79, "gap_type": "indirect", "valence_top_at": "A", "conduction_bottom_at": "Γ", "least_direct_gap_eV": 3.11, "least_direct_gap_at": "Γ", "numerical_error_eV": 0.08, "quasiparticle_weight_at_valence_top": 0.78, "quasiparticle_weight_at_conduction_bottom": 0.81, "gap_between_the_same_states_in_r²SCAN_eV": 1.81, "gap_between_the_same_states_with_bare_exchange_eV": 8.2, "band_gap_with_spin_orbit_eV": 2.78, "least_direct_gap_with_spin_orbit_eV": 3.07}, "structure": {"cell": {"a": 5.447, "c": 11.552}, "sites": [["Ag", "1a", 0, 0, 0], ["Al", "1b", 0.5, 0.5, 0.5], ["Al", "4m", 0, 0.5, 0.2562], ["Se", "4n", 0.2362, 0.2362, 0.3885], ["Se", "4n", 0.2689, 0.2689, 0.8611]], "relaxed_in": "r²SCAN+rVV10", "starting_structure": "a calculated one, made by putting other elements into a structure from the Materials Project or the Crystallography Open Database and relaxing it with the learned potential PET-OMat"}, "ground_state": {"method": "r²SCAN+rVV10", "program": "dft", "energy_above_hull_meV_per_atom": 14, "band_gap_eV": 1.79, "magnetic_order": "none"}, "notes_on_the_results": {"notes": ["G₀W₀ starts from r²SCAN without rVV10, whose gap on this structure is 1.81 eV.", "On 18 k-points, with the screening and the empty bands cut off at 100 eV, G₀W₀'s gap is an unconverged 2.66 eV. Extrapolating the mesh, from 8 and 18 points, changes that by +0.06 eV. Extrapolating the basis, by runs with harder PAW files and cutoffs of up to 260 eV on a coarser mesh, and by a remainder that is fitted to higher cutoffs in small cells, changes it by +0.06 eV. An edge lies between the mesh's points, where the correction is interpolated. The numerical error is about ±0.08 eV, mostly from the k-mesh.", "Spin–orbit coupling changes r²SCAN's gap by under 0.02 eV."]}, "run_times": {"this_property": ["G₀W₀@r²SCAN quasiparticle energies with their ground state, 5 runs (14 atoms): from 16 s (2 k-points, 859 bands, 100 eV screening cutoff) to 2.1 min (2 k-points, 1,751 bands, 165 eV screening cutoff) on 4 vCPUs (Intel Xeon), summing to 7.0 min.", "G₀W₀@r²SCAN quasiparticle energies with their ground state (14 atoms, 2 k-points, 3,364 bands, 260 eV screening cutoff): 46 s on 16 vCPUs (AMD EPYC).", "r²SCAN+rVV10 single point with band energies (14 atoms, 32 k-points, bands at 5 k-points): 21 s on 4 vCPUs (Intel Xeon).", "r²SCAN single point, 2 runs (14 atoms): 12 s (32 k-points) and 25 s (128 k-points) on 4 vCPUs (AMD EPYC).", "r²SCAN single point with band energies, 2 runs (14 atoms, 32 k-points): 16 s (bands at 12 k-points) and 23 s (bands at 26 k-points) on 4 vCPUs (AMD EPYC).", "r²SCAN+SOC single point with band energies (14 atoms, 32 k-points, with a search for the band edges over many further k-points): 12 s on 16 vCPUs (AMD EPYC).", "Together these used 50 vCPU-minutes."]}}